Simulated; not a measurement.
{"formula": "ScFeRh2", "space_group": "P4/mmm", "property": "magnetic ground state among collinear orders", "method": {"name": "r²SCAN", "program": "dft", "known_error": "On metals of V to Ni other than oxides and halides in our tests, it told rightly whether a magnet has a net moment or is an antiferromagnet in 82 of 96, made strong magnets' net moments 14% too large on average, and gave moments to 13 of 22 that have no magnetic order. Its competing phases and elements may have used any of our builds. Put on one zero, their energies agreed within 0.13 meV per atom in nine of ten, but about one magnetic run in fifty ended in another state."}, "notes": ["The moments are spins alone, and a site's is that within a sphere whose radius is about 0.4 of its atom's shortest bond.", "r²SCAN puts the magnetic metals Cr, Fe and Co too low in energy beside many of their compounds, so one that has been made can seem unstable, most of all where that element is among its competing phases.", "Plain r²SCAN's moments in the antiferromagnetic metals that we tested were about right where the measured ones are large, but 1 to 2 μB too high where those are about 2 μB or less. Plain r²SCAN also gives moments, small or large, to many metals that have no magnetic order."], "caution": "Some of these results are doubtful; see the notes after them.", "structure": {"cell": {"a": 4.301, "c": 3.196}, "sites": [["Sc", "1a", 0, 0, 0], ["Fe", "1c", 0.5, 0.5, 0], ["Rh", "2e", 0, 0.5, 0.5]], "relaxed_in": "r²SCAN", "starting_structure": "a calculated one from the Alexandria database"}, "values": {"magnetic_order": "antiferromagnetic", "kind_of_order_is_decided_in_this_method": false, "net_moment_μB_per_formula_unit": 0.0, "site_moments_μB": {"Fe": [3.48, -3.48]}, "list_of_orders": [{"order": "the ground state's order (spins opposed in none of the Fe–Fe pairs at 3.19 Å and all at 4.31 Å)", "energy_meV_per_magnetic_atom": -4.4}, {"order": "parallel spins", "energy_meV_per_magnetic_atom": 0}, {"order": "spins opposed in none of the Fe–Fe pairs at 3.19 Å and 3/4 at 4.31 Å", "energy_meV_per_magnetic_atom": 25}, {"order": "spins opposed in all of the Fe–Fe pairs at 3.19 Å and none at 4.31 Å", "energy_meV_per_magnetic_atom": 27}]}, "ground_state": {"method": "r²SCAN", "program": "dft", "energy_above_hull_meV_per_atom": 35}, "notes_on_the_results": {"notes": ["By their coarse meshes of k-points, the list's energies can be several meV off.", "The magnetic order is undecided, since the lowest states are too close to rank with confidence. One of them has a net moment of 4.5 μB per formula unit, and the values are for another. Spins are parallel out to 3.20 Å, and opposed in all of the Fe–Fe pairs at 4.30 Å and in all at 5.36 Å. The spins form alternating (110) layers, 3.0 Å apart.", "This is the lowest state found from 12 collinear starts. The list's distances and energies, per Fe, are from rougher runs with fewer k-points, on the structure relaxed from parallel spins. With the two compared states relaxed and with the full k-points, this state lies 0.3 meV per Fe below parallel spins. The list leaves out further states, from +55 up."]}}